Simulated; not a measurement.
{"formula": "TiIr3Ga2", "space_group": "P4/mmm", "property": "electric field gradients and quadrupole couplings", "method": {"name": "r²SCAN", "program": "dft", "known_error": "These runs use's own PAW data, which differ from the ground state's."}, "notes": ["The gradients are for atoms at rest. Vzz is the tensor's principal value of largest size. A coupling is the size of eQVzz/h, for the isotope's tabulated quadrupole moment Q (Stone, IAEA, INDC(NDS)-0833, 2021). A site's number counts its element's sites in the structure's order.", "Spin–orbit coupling is left out, which can move the gradients at and beside Ir. In our tests it moved some heavy elements' by next to nothing, and Bi's in Bi₂Se₃ by over half."], "caution": "Some of these results are doubtful; see the notes after them.", "values": {"sites": {"Ti": {"Vzz_1e21_V_per_m2": -0.25, "asymmetry": 0.0, "isotope": "49Ti", "quadrupole_coupling_size_MHz": 1.47, "highest_NQR_line_MHz": 0.315}, "Ir1": {"Vzz_1e21_V_per_m2": 7.98, "asymmetry": 0.0, "Vzz_axis": "along c", "isotope": "191Ir", "quadrupole_coupling_size_MHz": 157, "highest_NQR_line_MHz": 78.7}, "Ir2": {"Vzz_1e21_V_per_m2": 6.68, "asymmetry": 0.0, "Vzz_axis": "along c", "isotope": "191Ir", "quadrupole_coupling_size_MHz": 132, "highest_NQR_line_MHz": 65.9}, "Ga": {"Vzz_1e21_V_per_m2": -1.66, "asymmetry": 0.0, "isotope": "69Ga", "quadrupole_coupling_size_MHz": 6.88, "highest_NQR_line_MHz": 3.44}}}, "structure": {"cell": {"a": 2.926, "c": 9.941}, "sites": [["Ti", "1a", 0, 0, 0], ["Ir", "1d", 0.5, 0.5, 0.5], ["Ir", "2h", 0.5, 0.5, 0.1779], ["Ga", "2g", 0, 0, 0.3384]], "relaxed_in": "r²SCAN", "starting_structure": "a calculated one from the Alexandria database"}, "ground_state": {"method": "r²SCAN", "program": "dft", "energy_above_hull_meV_per_atom": 82, "magnetic_order": "none"}, "notes_on_the_results": {"notes": ["By Löwdin's projections in the DFT code, Ir1's d orbitals hold 8.16 electrons, and dxy + dx²−y² − (dxz + dyz)/2 − dz² is −0.05, with z along the axis of Vzz; Ir2's d orbitals hold 8.07 electrons, and dxy + dx²−y² − (dxz + dyz)/2 − dz² is −0.10, with z along the axis of Vzz. These counts move charge from anions to cations, so they compare only between sites with like neighbours, and to about 0.03 electron. A positive imbalance makes Vzz more positive, but uneven p orbitals, which aren't counted, often outweigh it.", "The gradient at Ir1 and Ir2 is less sure than the known error says.", "At Ti and Ga, a coarser mesh of k-points may change the gradient by up to a quarter, or by 0.04 × 10²¹ V/m² where it is small."]}, "run_times": {"this_property": ["r²SCAN single point with electric field gradients (6 atoms, 4,704 k-points): 38 s on 4 vCPUs (Intel Xeon).", "r²SCAN single point with electric field gradients on a coarser k-mesh as a check (6 atoms, 2,250 k-points): 31 s on 4 vCPUs (Intel Xeon).", "r²SCAN single point (6 atoms, 1,014 k-points): 8 s on 4 vCPUs (AMD EPYC).", "Together these used 5.1 vCPU-minutes."]}}